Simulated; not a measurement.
{"formula": "Nb2InB", "space_group": "R-3m", "property": "relaxed structure and formation energy", "method": {"name": "r²SCAN", "program": "dft", "known_error": "On alloys and other crystals with few anions or none in our tests, it missed measured formation enthalpies by 0.05 eV per atom and volumes by 1.5% on average. Its competing phases and elements may have used any of our builds. Put on one zero, their energies agreed within 0.13 meV per atom in nine of ten, but about one magnetic run in fifty ended in another state."}, "notes": ["A learned potential took the relaxation's first steps, and DFT finished it. No distortion of lower symmetry was looked for, except any that an order of spins or orbitals brings, so the crystal may be unstable against one.", "The hull is built from a list of measured and predicted phases of these elements, in the same method. Most of those were relaxed by a learned potential and then loosely by DFT, which in a few left the potential's cell as it was.", "In our tests the cohesive energies of 22 transition metals missed by 0.4 eV per atom on average, and a compound carries its elements' errors in proportion.", "The states at the Fermi level are averaged over about 0.1 eV."], "structure": {"cell": {"a": 3.225, "c": 22.031}, "sites": [["Nb", "6c", 0, 0, 0.2231], ["In", "3a", 0, 0, 0], ["B", "3b", 0, 0, 0.5]], "relaxed_in": "r²SCAN", "before_relaxation": {"source": "a calculated one from the Alexandria database", "space_group": "R-3m", "cell": {"a": 3.242, "c": 22.126}, "sites": [["Nb", "6c", 0, 0, 0.2232], ["In", "3a", 0, 0, 0], ["B", "3b", 0, 0, 0.5]]}}, "values": {"formation_energy_eV_per_atom": -0.422, "energy_above_hull_meV_per_atom": 73, "cohesive_energy_eV_per_atom": 5.79, "band_gap_eV": 0.0, "states_at_fermi_level_per_eV_per_atom": 0.23, "unenhanced_sommerfeld_coefficient_mJ_per_K2_per_mol_of_atoms": 0.53, "density_g_per_cm3": 7.82, "volume_Å3_per_atom": 16.54, "magnetic_order": "none", "dimensions_of_bonding": 3, "is_polar": false, "nearest_neighbours_Å": {"Nb–B": 2.24, "Nb–In": 3.06}, "neighbours": {"Nb": "3 B at 2.24 Å, 3 In at 3.06 Å and 9 Nb (3 at 3.11 and 6 at 3.22 Å)", "In": "6 Nb at 3.06 Å and 6 In at 3.22 Å [cuboctahedron]", "B": "6 Nb at 2.24 Å [BNb₆ octahedron]"}, "lowest_mixture_of_other_formulas": [{"formula": "Nb3B2", "space_group": "P4/mbm", "share_of_atoms": 0.625, "formation_energy_eV_per_atom": -0.713, "structure_is_from": "the Materials Project"}, {"formula": "Nb2In5", "space_group": "P4/mbm", "share_of_atoms": 0.337, "formation_energy_eV_per_atom": -0.135, "structure_is_by_analogy": true}, {"formula": "Nb3In", "space_group": "P4/mmm", "share_of_atoms": 0.038, "formation_energy_eV_per_atom": -0.085, "structure_is_from": "Alexandria"}], "energy_above_that_mixture_meV_per_atom": 73}, "notes_on_the_results": {"notes": ["The formation energy is relative to bcc Nb, tetragonal In and α-rhombohedral B.", "Another structure of this formula, one from OQMD in space group P6_3/mmc, lies 54 meV per atom below the crystal. That structure has a formation energy of −0.475 eV per atom and 16.5 Å³ per atom, and is listed with 8 atoms in its primitive cell. On its own mesh of k-points, that structure's gap is zero in r²SCAN.", "No lower state came from starting with parallel spins.", "It has no gap, as the valence and conduction bands overlap, by at least 0.64 eV."]}, "run_times": {"relaxation_and_ground_state": ["The learned potential PET-MAD, first guess at the structure, which DFT may not use (4 atoms): 10 s on 4 vCPUs (AMD EPYC).", "r²SCAN single point, 4 runs (4 atoms): from 8 s (578 k-points, light settings) to 16 s (578 k-points, spin-polarised, light settings) on 4 vCPUs (Intel Xeon), summing to 46 s.", "r²SCAN relaxation (4 atoms, 722 k-points, 6 steps): 23 s on 4 vCPUs (Intel Xeon).", "r²SCAN relaxation (4 atoms, 3,267 k-points, 3 steps): 9 s on 16 vCPUs (Intel Xeon).", "r²SCAN single point with band energies, 3 runs (4 atoms, 722 k-points): from 8 s (bands at 11 k-points) to 20 s (bands at 319 k-points) on 4 vCPUs (Intel Xeon), summing to 38 s.", "r²SCAN single point with band energies (4 atoms, 722 k-points, bands at 1,131 k-points): 14 s on 16 vCPUs (Intel Xeon).", "Together these used 14 vCPU-minutes."]}}